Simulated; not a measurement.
{"title": "On bare bixbyite In₂O₃(111), one In atom takes 3 Cl and then 2 THF", "sort": "ligand addition", "process": "A model of a step in thermal atomic layer etching. Materials and reagents are varied systematically, so this pair needn't be a known or workable etch.", "surface": "bare bixbyite In₂O₃(111). The reacting atom is one of the top In atoms, chosen for its low coordination. It starts with 5 O as neighbours.", "notation": "Each energy is that of its equation's right side less the left, so it's negative where energy is released. What isn't in square brackets is a gas. THF is tetrahydrofuran.", "series": [{"series": "On oxides, a metal atom takes 3 Cl and then 2 THF", "what_changes": "the surface", "here": "bare bixbyite In₂O₃(111)"}, {"series": "On the (111) face of a bixbyite oxide, a metal atom takes 3 Cl and then 2 THF", "what_changes": "the compound", "here": "In₂O₃"}, {"series": "On bare bixbyite In₂O₃(111), one In atom takes 3 Cl and then 2 of a neutral base", "what_changes": "the ligand", "here": "THF"}, {"series": "On bare bixbyite In₂O₃(111), one In atom takes 3 Cl and then one THF after another", "what_changes": "their number", "here": 2}], "method": {"slab": "The slab was cut from the bulk crystal, with 3 trilayers, of which the lowest is held. Its back is bare and relaxed. For this record DFT relaxed all but the 40 held atoms of the slab's 120 (In₄₈O₇₂), in a periodic cell of 14.32 by 14.32 Å at 120° (1.78 nm²) that is 27.5 Å high.", "dft": "Plane-wave PAW DFT in our DFT code, with a cutoff of 570 eV (around which the plane waves fade out), the Γ point alone, Gaussian smearing of 0.02 eV and a dipole correction. Each gas is one molecule in a box, at the same cutoff. Structures were converged on r²SCAN+rVV10's own forces, to 0.03 eV/Å unless a doubt says otherwise, by our optimiser, in which a learned potential only chooses the next point. Each energy is then a single point with a search for lower electronic states, magnetic ones included. The values in HSE06-D3(BJ), rev-vdW-DF2, RPBE and ωB97M-V are such single points on r²SCAN+rVV10's structures, and not those methods' own minima or saddles. RPBE has no dispersion term, so can put a state that dispersion binds, as it does a large adsorbed molecule, far too high.", "search": "Each changed surface was searched with the potential PET-MAD-S 1.6, learned from r²SCAN without spin, with D3(BJ) added, in 480 to 864 relaxations from random starts, short hot dynamics, ligands placed anew, hops of anions and hops of protons. Only forms in which every ligand is whole and bonded to the reacting atom, and no other metal atom has moved by over 1.6 Å, were counted. Those counts include a deeper search, from new starts and with more moves of anions, for the surface with 3 Cl and 1 THF on its In atom and 3 H on its O atoms, the surface with 3 Cl and 2 THF on its In atom and 3 H on its O atoms and the surface without its In atom and with 3 H in its place. Some of its starts had the Cl and OH where other ligands' searches had put them. The vacancy was also searched without the limit on moves, which gained 0.1 eV at most. More starts were then made from these states' forms and their relatives' (with other ligands, or more or fewer, on this slab or a like one), and most were first relaxed and ranked with a second learned potential. Such a start led DFT to the given form of [the surface with 3 Cl and 1 THF on its In atom and 3 H on its O atoms]. This record's counts and times leave out that ranking, and the starts that weren't kept. Molecules' shapes and spins were searched with the learned potential OrbMol-v2. DFT relaxed the lowest one or few of each, and its own lowest is given. A lower form may exist.", "crystal": "The bulk crystal is In₂O₃ in the space group Ia-3, relaxed in r²SCAN+rVV10, with a 3×3×3 mesh of k-points."}, "known_errors": ["This sort of step hasn't been checked against measurements on surfaces.", "A search with twice the effort and another seed led DFT to a form of one of the changed surfaces over 0.1 eV lower in 11 of 46 repeated cases (by up to 1.33 eV). Those repeats were made without any deeper search. On halides, slabs with 1.5 to 2.1 times the atoms changed 12 cases' energies by 0.076 eV on average (2.1% of their mean size), and by at most 0.22. VASP, on the same structures and where it found the same total moments, changed 26 cases' energies by 0.035 eV on average (1.3% of their mean size), and by at most 0.18. A finer k-mesh changed 24 cases' energies by 0.007 eV on average (0.2% of their mean size), and by at most 0.08.", "With two or more ligands on the atom, one search alone can miss a far lower form. ", "Molecules and crystals passed our check of the changes between like cases, against measured or tabulated enthalpies, which include the vibrations that these energies lack. r²SCAN+rVV10's mean errors, with their shares of the enthalpies' mean size, were 0.17 eV (5%) for 19 sublimations of halides, 0.10 eV (9%) for 13 gaseous dimers and adducts, 0.31 eV (33%) for 9 gas reactions that each exchange two to four F for Cl (half of it from InF₃ alone) and 0.33 eV (35%) for 4 reactions that form gaseous acetylacetonates. In the first two groups its values mostly lie above the enthalpies. On r²SCAN+rVV10's structures the four shares were 4, 8, 50 and 52% in HSE06-D3(BJ); 11, 10, 39 and 46% in rev-vdW-DF2; 43, 42, 41 and 53% in RPBE; 4, 5, 35 and 24% in ωB97M-V.", "Energies are electronic ones, extrapolated to no smearing, with no zero-point, thermal or entropy terms and no spin–orbit coupling. They hold for this slab and coverage, and the slab's size wasn't varied for this case.", "These are differences between minima. No barrier was calculated, nor any decomposition of the ligands, and each gas is the one written molecule, though some would condense or form larger ones."], "values": [{"quantity": "energy to take up the last ligand", "definition": "[the surface with 3 Cl and 1 THF on its In atom and 3 H on its O atoms] + THF → [the surface with 3 Cl and 2 THF on its In atom and 3 H on its O atoms]", "eV": {"r²SCAN+rVV10": -0.14, "HSE06-D3(BJ)": -0.18, "rev-vdW-DF2": -0.17, "ωB97M-V": -0.04}}, {"quantity": "energy for the atom to leave with its ligands", "definition": "[the surface with 3 Cl and 2 THF on its In atom and 3 H on its O atoms] → [the surface without its In atom and with 3 H in its place] + InCl₃(THF)₂", "eV": {"r²SCAN+rVV10": 2.97, "HSE06-D3(BJ)": 2.99, "rev-vdW-DF2": 2.38, "RPBE": -0.01, "ωB97M-V": 3.04}, "agreement": "The 4 methods with dispersion agree on the sign, and span 0.66 eV, or 22% of r²SCAN+rVV10's value."}, {"quantity": "energy of the whole removal from this site", "definition": "[the starting surface] + 3 HCl + 2 THF → [the surface without its In atom and with 3 H in its place] + InCl₃(THF)₂", "eV": {"r²SCAN+rVV10": -3.32, "HSE06-D3(BJ)": -3.26, "rev-vdW-DF2": -2.95, "RPBE": -2.4, "ωB97M-V": -3.33}, "agreement": "The 4 methods with dispersion agree on the sign, and span 0.38 eV, or 11% of r²SCAN+rVV10's value. RPBE, without dispersion, has the same sign as r²SCAN+rVV10."}, {"quantity": "energy of the whole removal from the bulk crystal", "definition": "[one In atom's share of the bulk crystal] + 3 HCl + 2 THF → InCl₃(THF)₂ + 1.5 H₂O", "eV": {"r²SCAN+rVV10": -2.08, "HSE06-D3(BJ)": -2.11, "rev-vdW-DF2": -2.03, "RPBE": -2.09, "ωB97M-V": -2.15}, "agreement": "The 4 methods with dispersion agree on the sign, and span 0.12 eV, or 6% of r²SCAN+rVV10's value. RPBE, without dispersion, has the same sign as r²SCAN+rVV10."}], "notes": ["In the search for the surface with 3 Cl and 1 THF on its In atom and 3 H on its O atoms, the learned potential met a form 0.14 eV below the given one, in which a ligand was no longer bonded to the reacting atom, and which DFT didn't calculate. That form was passed over, so the state may be metastable.", "With 3 Cl and 1 THF, 1 Cl lies under the surface, and no way there was calculated. So that state's energy isn't that of binding on top.", "With 3 Cl and 1 THF, 2 of the surface's own O have changed site. That state's energy includes this, on which the methods can differ much.", "In the search for the surface with 3 Cl and 2 THF on its In atom and 3 H on its O atoms, the learned potential met a form 1.07 eV below its own lowest, in which a ligand was no longer bonded to the reacting atom, and which DFT didn't calculate. That form was passed over, so the state may be metastable.", "With 3 Cl and 2 THF, the In atom has moved 5.3 Å from its site, and is already partly removed."], "states": {"about": "All of these are r²SCAN+rVV10's, unless a key names another method. An atom's number is its place in the cell, and a bonded neighbour is any atom within about 1.3 times the sum of the covalent radii. A slab's gap and edges are those of the whole thin slab at its k-points, surface states and underside included, so they aren't the material's own. Where a molecule has no bound empty level, its LUMO is a state of its box. The dipole is the whole cell's, and is positive where its positive end is on top. Numbers differ from state to state. Positions are those of the reacting atom, its ligands and their bonded neighbours, or of the atoms around a vacancy, with the vacuum along +z.", "each": [{"state": "the starting surface", "formula": "In₄₈O₇₂", "bonded_neighbours_Å": {"In107": "O116 2.10, O78 2.13, O109 2.13, O110 2.15, O89 2.30"}, "bonds_that_tie_it_to_the_surface_Å": {"In107": [2.1, 2.13, 2.13, 2.15, 2.3]}, "bader_charges_e": {"In107": 1.91}, "gap_eV": {"r²SCAN+rVV10": 1.42, "HSE06-D3(BJ)": 2.39}, "band_edges_from_the_vacuum_eV": {"r²SCAN+rVV10": {"highest_filled": -6.51, "lowest_empty": -5.09}, "HSE06-D3(BJ)": {"highest_filled": -7.19, "lowest_empty": -4.8}}, "dipole_e_Å": 0.0, "positions_Å": "O78 5.51 3.12 10.99; O89 3.23 4.23 12.35; In107 5.17 3.21 13.09; O109 6.97 2.15 13.48; O110 5.53 5.29 13.48; O116 3.66 1.83 13.58"}, {"state": "the surface with 3 Cl and 1 THF on its In atom and 3 H on its O atoms", "formula": "In₄₈C₄H₁₁O₇₃Cl₃", "other_starts_relaxed_by_dft_lie_higher_by_eV": [0.83, 1.09, 1.12, 1.22, 1.25], "bonded_neighbours_Å": {"In107": "O116 2.06, O110 2.07, O127 2.23, O89 2.26, Cl124 2.59, Cl126 2.87", "H121": "O109 0.96", "H122": "O120 0.96", "H123": "O78 0.96"}, "bonds_that_tie_it_to_the_surface_Å": {"In107": [2.06, 2.07, 2.26]}, "ligands'_bonds_to_metal_atoms_Å": ["Cl: Cl124–In55 2.62, Cl124–In60 2.63, Cl124–In107 2.59", "Cl: Cl125–In102 2.71, Cl125–In105 2.81, Cl125–In107 3.08", "Cl: Cl126–In99 2.82, Cl126–In106 2.63, Cl126–In107 2.87", "THF: O127–In107 2.23"], "rise_from_its_starting_place_Å": 0.74, "bader_charges_e": {"In107": 1.91, "Cl124": -0.69, "Cl125": -0.7, "Cl126": -0.66, "O127": -1.11, "sum over the ligands": -1.98}, "gap_eV": {"r²SCAN+rVV10": 1.45, "HSE06-D3(BJ)": 2.42}, "dipole_e_Å": 0.78}, {"state": "the surface with 3 Cl and 2 THF on its In atom and 3 H on its O atoms", "formula": "In₄₈C₈H₁₉O₇₄Cl₃", "other_starts_relaxed_by_dft_lie_higher_by_eV": [0.04, 0.08, 0.34, 0.37, 0.4, 0.75, 0.75, 0.78], "bonded_neighbours_Å": {"In107": "O113 2.15, O139 2.21, O126 2.48, Cl122 2.38, Cl124 2.55, Cl123 2.56", "H121": "O110 0.97", "H125": "O116 0.97", "H152": "O109 1.00"}, "bonds_that_tie_it_to_the_surface_Å": {"In107": [2.15]}, "ligands'_bonds_to_metal_atoms_Å": ["Cl: Cl122–In107 2.38", "Cl: Cl123–In99 2.59, Cl123–In107 2.56", "Cl: Cl124–In96 2.83, Cl124–In107 2.55", "THF: O126–In107 2.48", "THF: O139–In107 2.21"], "rise_from_its_starting_place_Å": 2.56, "bader_charges_e": {"In107": 1.84, "Cl122": -0.62, "Cl123": -0.64, "Cl124": -0.67, "O126": -1.1, "O139": -1.11, "sum over the ligands": -1.84}, "gap_eV": {"r²SCAN+rVV10": 1.5, "HSE06-D3(BJ)": 2.49}, "band_edges_from_the_vacuum_eV": {"r²SCAN+rVV10": {"highest_filled": -6.16, "lowest_empty": -4.66}, "HSE06-D3(BJ)": {"highest_filled": -6.88, "lowest_empty": -4.39}}, "dipole_e_Å": 0.36, "positions_Å": "In96 5.34 -2.82 12.62; In99 7.16 0.03 12.88; In107 5.60 -1.45 15.65; O109 6.96 2.21 13.21; O110 5.51 5.58 13.59; O113 5.30 -0.87 13.60; O116 3.53 1.73 13.70; H121 5.49 4.64 13.37; Cl122 5.85 -1.87 17.98; Cl123 7.70 -0.01 15.40; Cl124 3.97 -3.31 15.05; H125 4.28 2.25 13.36; O126 7.22 -3.32 15.42; C127 8.53 -3.07 16.04; C128 8.94 -4.38 16.71; C129 8.06 -5.42 16.02; C130 6.78 -4.65 15.81; H131 9.22 -2.78 15.25; H132 8.43 -2.25 16.74; H133 8.70 -4.34 17.78; H134 10.00 -4.56 16.59; H135 7.91 -6.32 16.61; H136 8.50 -5.70 15.05; H137 6.13 -5.03 15.01; H138 6.19 -4.58 16.73; O139 4.05 0.07 16.09; C140 2.83 -0.25 16.82; C141 2.09 1.07 16.81; C142 3.21 2.14 16.89; C143 4.49 1.38 16.57; H144 3.11 -0.57 17.83; H145 2.34 -1.04 16.26; H146 1.53 1.17 15.88; H147 1.38 1.14 17.64; H148 3.27 2.59 17.88; H149 3.04 2.93 16.17; H150 5.09 1.81 15.77; H151 5.11 1.22 17.46; H152 6.44 2.59 12.45"}, {"state": "THF", "formula": "C₄H₈O", "bader_charges_e": {"O1": -1.09}}, {"state": "the surface without its In atom and with 3 H in its place", "formula": "In₄₇H₃O₇₂", "other_starts_relaxed_by_dft_lie_higher_by_eV": [0.07, 0.17], "bonded_neighbours_Å": {"H120": "O108 1.00", "H121": "O109 0.97", "H122": "O115 0.96", "O108": "H120 1.00, In106 2.19, In99 2.20", "O78": "In60 2.15, In55 2.18, In63 2.21", "O89": "In102 2.10, In105 2.11, In63 2.19", "O109": "H121 0.97, In104 2.14, In102 2.18", "O115": "H122 0.96, In93 2.16, In105 2.16"}, "gap_eV": {"r²SCAN+rVV10": 1.46, "HSE06-D3(BJ)": 2.44}, "dipole_e_Å": 0.03, "positions_Å": "O78 5.58 3.09 11.04; O89 3.15 4.25 12.43; O108 6.95 2.18 13.29; O109 5.50 5.57 13.58; O115 3.37 1.67 13.91; H120 6.40 2.57 12.55; H121 5.46 4.63 13.36; H122 4.22 2.13 13.91"}, {"state": "InCl₃(THF)₂", "formula": "InC₈H₁₆O₂Cl₃", "bonded_neighbours_Å": {"In1": "O18 2.30, O5 2.30, Cl4 2.35, Cl3 2.35, Cl2 2.38"}, "bader_charges_e": {"In1": 1.77, "Cl2": -0.64, "Cl3": -0.63, "Cl4": -0.63, "O5": -1.1, "O18": -1.1}, "homo_lumo_gap_eV": {"r²SCAN+rVV10": 5.54, "HSE06-D3(BJ)": 6.44}, "positions_Å": "In1 8.57 11.32 8.82; Cl2 9.45 11.80 6.66; Cl3 6.25 10.99 9.03; Cl4 10.06 11.19 10.63; O5 8.31 13.58 9.17; C6 9.49 14.41 9.22; C7 8.92 15.81 9.43; C8 7.55 15.77 8.72; C9 7.36 14.30 8.34; H10 10.01 14.32 8.26; H11 10.11 14.03 10.02; H12 8.79 16.00 10.50; H13 9.58 16.57 9.03; H14 6.76 16.11 9.39; H15 7.53 16.40 7.84; H16 7.61 14.11 7.30; H17 6.38 13.89 8.57; O18 8.87 9.07 8.40; C19 8.10 8.46 7.33; C20 8.58 7.02 7.35; C21 10.06 7.13 7.77; C22 10.22 8.57 8.24; H23 7.05 8.61 7.57; H24 8.35 8.97 6.39; H25 8.01 6.45 8.09; H26 8.44 6.54 6.38; H27 10.73 6.92 6.94; H28 10.29 6.42 8.56; H29 10.73 9.19 7.50; H30 10.71 8.69 9.21"}, {"state": "HCl", "formula": "HCl", "bonded_neighbours_Å": {"H1": "Cl2 1.28"}, "bader_charges_e": {"H1": 0.29, "Cl2": -0.29}}, {"state": "H₂O", "formula": "H₂O", "bonded_neighbours_Å": {"H1": "O2 0.96"}, "bader_charges_e": {"H1": 0.57, "O2": -1.14}}]}, "run_times": ["r²SCAN+rVV10 relaxation in our DFT code, with the learned potential PET-MAD choosing the steps, 23 runs (120 to 152 atoms): 43 to 292 s each on 16 vCPUs (AMD EPYC, Intel Xeon, Intel Xeon 6975P-C).", "r²SCAN+rVV10 single point in our DFT code, with a search for lower electronic states, 23 runs (120 to 152 atoms): 70 to 503 s each on 16 vCPUs (AMD EPYC, AMD EPYC 9755, AMD EPYC 9R45, Intel Xeon, Intel Xeon 6975P-C).", "search for low forms with the learned potential PET-MAD and D3(BJ), 25 runs (122 to 152 atoms): 722 to 8,213 s each on 16 vCPUs (AMD EPYC, Intel Xeon).", "search for low forms with the learned potential PET-MAD and D3(BJ), 2 runs (120 to 122 atoms): 1,525 to 2,192 s each on 32 vCPUs (AMD EPYC).", "rev-vdW-DF2 single point in our DFT code, with a search for lower electronic states, 5 runs (120 to 152 atoms): 56 to 154 s each on 16 vCPUs (AMD EPYC, AMD EPYC 9755).", "RPBE single point in our DFT code, with a search for lower electronic states, 5 runs (120 to 152 atoms): 35 to 131 s each on 16 vCPUs (AMD EPYC, AMD EPYC 9755, Intel Xeon 6975P-C).", "HSE06-D3(BJ) single point in our DFT code, with a search for lower electronic states, 4 runs (120 to 152 atoms): 15 to 20 s each on one H100.", "ωB97M-V single point in our DFT code, with a search for lower electronic states, 2 runs (120 to 122 atoms): 31 to 50 s each on one H200.", "ωB97M-V single point in our DFT code, with a search for lower electronic states, 3 runs (122 to 152 atoms): 39 to 66 s each on one H100.", "search for a molecule's low forms with the learned potential OrbMol-v2, 4 runs (2 to 30 atoms): 8 to 156 s each on 8 vCPUs (AMD EPYC).", "r²SCAN+rVV10 relaxation of a molecule in our DFT code, with the learned potential OrbMol-v2 choosing the steps, 4 runs (2 to 30 atoms): 13 to 52 s each on 16 vCPUs (AMD EPYC).", "r²SCAN+rVV10 single point of a molecule in our DFT code, with a search for lower electronic states, 3 runs (2 to 13 atoms): 32 to 41 s each on 8 vCPUs (AMD EPYC).", "rev-vdW-DF2 single point of a molecule in our DFT code, with a search for lower electronic states, 3 runs (2 to 13 atoms): 18 to 26 s each on 8 vCPUs (AMD EPYC).", "RPBE single point of a molecule in our DFT code, with a search for lower electronic states, 3 runs (2 to 13 atoms): 9 to 13 s each on 8 vCPUs (AMD EPYC).", "HSE06-D3(BJ) single point of a molecule in our DFT code, with a search for lower electronic states, 3 runs (2 to 13 atoms): 17 to 38 s each on 8 vCPUs (AMD EPYC).", "a run of our DFT code that needed more memory (13 atoms): 41 s on 8 vCPUs (AMD EPYC).", "ωB97M-V single point of a molecule in our DFT code, with a search for lower electronic states (13 atoms): 18 s on one H200.", "HSE06-D3(BJ) single point in our DFT code, with a search for lower electronic states (122 atoms): 17 s on one H200.", "r²SCAN+rVV10 single point of a molecule in our DFT code, with a search for lower electronic states (30 atoms): 148 s on 16 vCPUs (Intel Xeon).", "rev-vdW-DF2 single point of a molecule in our DFT code, with a search for lower electronic states (30 atoms): 74 s on 16 vCPUs (Intel Xeon).", "RPBE single point of a molecule in our DFT code, with a search for lower electronic states (30 atoms): 24 s on 16 vCPUs (AMD EPYC).", "HSE06-D3(BJ) single point of a molecule in our DFT code, with a search for lower electronic states (30 atoms): 74 s on 16 vCPUs (AMD EPYC 9R45).", "ωB97M-V single point of a molecule in our DFT code, with a search for lower electronic states (30 atoms): 331 s on 16 vCPUs (Intel Xeon).", "ωB97M-V single point of a molecule in our DFT code, with a search for lower electronic states, 2 runs (2 to 3 atoms): 60 to 66 s each on 8 vCPUs (AMD EPYC).", "r²SCAN+rVV10 single point of the bulk crystal in our DFT code, with a search for lower electronic states (40 atoms): 20 s on 16 vCPUs (AMD EPYC).", "rev-vdW-DF2 single point of the bulk crystal in our DFT code, with a search for lower electronic states (40 atoms): 20 s on 16 vCPUs (Intel Xeon).", "RPBE single point of the bulk crystal in our DFT code, with a search for lower electronic states (40 atoms): 14 s on 16 vCPUs (Intel Xeon).", "HSE06-D3(BJ) single point of the bulk crystal in our DFT code, with a search for lower electronic states (40 atoms): 23 s on one H100.", "ωB97M-V single point of the bulk crystal in our DFT code, with a search for lower electronic states (40 atoms): 45 s on one H200."]}